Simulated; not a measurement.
{"formula": "KInPaCl6", "space_group": "P-31c", "property": "magnetic ground state among collinear orders", "method": {"name": "r²SCAN+rVV10", "program": "dft", "known_error": "On compounds of Ce, Yb and the actinides in our tests, it told rightly whether a magnet has a net moment or is an antiferromagnet in 29 of 41, and gave moments to 30 of 43 that have no magnetic order. Its competing phases and elements may have used any of our builds. Put on one zero, their energies agreed within 0.13 meV per atom in nine of ten, but about one magnetic run in fifty ended in another state."}, "notes": ["The moments are spins alone, and a site's is that within a sphere whose radius is about 0.4 of its atom's shortest bond.", "The values with spin–orbit coupling rest on a further run, with no atom moved and the spins started along c. All the others leave it out.", "Few compounds of Pa have been made, so a missing competing phase is likelier than usual.", "A partly filled 5f shell has several states in r²SCAN, and a calculation can end in one that is up to 0.1 eV per atom above the lowest, with another gap and another ranking of the magnetic orders.", "The moments on protactinium are the spins alone, without the orbital moment, which opposes the spin and is usually as large or larger. The real moments on protactinium, and their order, may be quite different, or they may vanish.", "This is the lowest state found from 11 collinear starts.", "r²SCAN puts the filled 5f levels of protactinium too high and the empty ones too low, so the real gap may be much wider than r²SCAN's, as it was by 1.5 to 2 eV in our tests of three dioxides.", "With spin–orbit coupling a gap in r²SCAN+rVV10 is usually too narrow, so it needn't be nearer the real one than the gap without."], "caution": "Some of these results are doubtful; see the notes after them.", "structure": {"cell": {"a": 7.672, "c": 11.839}, "sites": [["K", "2c", "1/3", "2/3", 0.25], ["In", "2b", 0, 0, 0], ["Pa", "2d", "2/3", "1/3", 0.25], ["Cl", "12i", 0.0451, 0.3827, 0.6241]], "relaxed_in": "r²SCAN+rVV10", "starting_structure": "a calculated one from the Alexandria database"}, "values": {"magnetic_order": "ferromagnetic", "kind_of_order_is_decided_in_this_method": false, "net_moment_μB_per_formula_unit": 1.0, "magnetisation_T": 0.039, "site_moments_μB": {"Pa": 0.93}, "with_spin_orbit": {"sizes_of_spin_moments_μB": {"Pa": 0.86}, "net_spin_moment_μB_per_formula_unit": 0.93}, "without_it_on_the_same_k_points": {"sizes_of_spin_moments_μB": {"Pa": 0.93}, "net_spin_moment_μB_per_formula_unit": 1.0}}, "ground_state": {"method": "r²SCAN+rVV10", "program": "dft", "energy_above_hull_meV_per_atom": 32}, "notes_on_the_results": {"notes": ["The magnetic order is undecided, since the lowest states are too close to rank with confidence. One of them has opposed spins and no net moment, and the values are for another. The spins lie 7.4 Å or more apart and hardly couple, so they would be paramagnetic at all but the lowest temperatures."]}}